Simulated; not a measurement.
{"formula": "ThBeSn", "space_group": "P6_3/mmc", "property": "relaxed structure and formation energy", "method": {"name": "r²SCAN", "program": "our DFT code", "known_error": "On alloys and other crystals with few anions or none in our tests, it missed measured formation enthalpies by 0.05 eV per atom and volumes by 1.5% on average. Its competing phases and elements may have used any of our builds. Put on one zero, their energies agreed within 0.13 meV per atom in nine of ten, but about one magnetic run in fifty ended in another state."}, "notes": ["A learned potential took the relaxation's first steps, and DFT finished it. No distortion of lower symmetry was looked for, except any that an order of spins or orbitals brings, so the crystal may be unstable against one.", "The values with spin–orbit coupling rest on a further run, with no atom moved. All the others leave it out. In our tests on ThN and ThTe, the coupling raised the formation energy by 0.01 eV per atom in our DFT code, but by 0.06 and 0.03 in VASP.", "The hull is built from a list of measured and predicted phases of these elements, in the same method. Most of those were relaxed by a learned potential and then loosely by DFT, which in a few left the potential's cell as it was.", "In our tests the cohesive energies of Th to Cm missed by up to 1 eV per atom.", "The states at the Fermi level are averaged over about 0.1 eV.", "The formation energy is relative to fcc Th, hcp Be and grey Sn.", "Our list of phases has no other structure of this formula, so none was compared.", "r²SCAN puts grey tin, the reference for Sn, about 0.1 eV per atom too far below white tin, the metal (against the real difference in Mehl et al., arXiv:2010.07168). So a metal's formation energy can be about 0.1 eV too high for each Sn atom, as our fit to measured intermetallics also finds, with a wide scatter. That changes its energy above the hull only where elemental Sn is a competing phase.", "Thorium has no stable isotope, so this crystal is radioactive."], "values": {"formation_energy_eV_per_atom": -0.472, "energy_above_hull_meV_per_atom": 0, "cohesive_energy_eV_per_atom": 4.81, "band_gap_eV": 0.0, "states_at_fermi_level_per_eV_per_atom": 0.19, "unenhanced_sommerfeld_coefficient_mJ_per_K2_per_mol_of_atoms": 0.44, "density_g_per_cm3": 8.82, "volume_Å3_per_atom": 22.57, "magnetic_order": "none", "formation_energy_with_spin_orbit_eV_per_atom": -0.48, "band_gap_with_spin_orbit_eV": 0.0, "states_at_fermi_level_with_spin_orbit_per_eV_per_atom": 0.19, "dimensions_of_bonding": 3, "is_polar": false, "nearest_neighbours_Å": {"Be–Sn": 2.43, "Th–Be": 3.28}, "neighbours": {"Th": "6 Be at 3.28 Å and 6 Sn at 3.28 Å", "Be": "3 Sn at 2.43 Å and 6 Th at 3.28 Å", "Sn": "3 Be at 2.43 Å and 6 Th at 3.28 Å"}, "lowest_mixture_of_other_formulas": [{"formula": "ThSn", "space_group": "Pbcm", "share_of_atoms": 0.564, "formation_energy_eV_per_atom": -0.648, "structure_is_by_analogy": true}, {"formula": "ThBe13", "space_group": "Fm-3c", "share_of_atoms": 0.359, "formation_energy_eV_per_atom": -0.168, "structure_is_from": "the Materials Project"}, {"formula": "ThSn2", "space_group": "Cmcm", "share_of_atoms": 0.077, "formation_energy_eV_per_atom": -0.583, "structure_is_from": "the Materials Project"}], "energy_above_that_mixture_meV_per_atom": -1}, "structure": {"cell": {"a": 4.21, "c": 8.825}, "sites": [["Th", "2a", 0, 0, 0], ["Be", "2c", "1/3", "2/3", 0.25], ["Sn", "2d", "1/3", "2/3", 0.75]], "relaxed_in": "r²SCAN", "before_relaxation": {"source": "a calculated one from the Alexandria database", "space_group": "P6_3/mmc", "cell": {"a": 4.222, "c": 8.769}, "sites": [["Th", "2a", 0, 0, 0], ["Be", "2c", "1/3", "2/3", 0.25], ["Sn", "2d", "1/3", "2/3", 0.75]]}}, "notes_on_the_results": {"notes": ["The relaxed crystal is itself among the listed phases, one from our own calculations.", "No lower state came from starting with parallel spins.", "It has no gap, as the valence and conduction bands overlap, by at least 0.68 eV.", "With spin–orbit coupling it has no gap, as the valence and conduction bands overlap by at least 0.49 eV. Without it there is none, as they overlap by at least 0.68 eV. The two overlaps come from different k-points, so a change in them needn't all be the coupling's."]}, "run_times": {"relaxation_and_ground_state": ["The learned potential PET-MAD, first guess at the structure, which DFT may not use (6 atoms): 11 s on 4 vCPUs (AMD EPYC).", "Our DFT code, r²SCAN single point, 5 runs (6 atoms): from 4 s (108 k-points, spin-polarised) to 6 s (864 k-points) on 4 vCPUs (AMD EPYC), summing to 24 s.", "Our DFT code, r²SCAN relaxation (6 atoms, 324 k-points, 5 steps): 6 s on 4 vCPUs (AMD EPYC).", "Our DFT code, r²SCAN relaxation (6 atoms, 864 k-points, 4 steps): 8 s on 16 vCPUs (Intel Xeon).", "Our DFT code, r²SCAN single point with band energies, 3 runs (6 atoms, 500 k-points): from 4 s (bands at 12 k-points) to 7 s (bands at 53 k-points) on 4 vCPUs (AMD EPYC), summing to 17 s.", "Our DFT code, r²SCAN single point with band energies (6 atoms, 500 k-points, bands at 429 k-points): 11 s on 16 vCPUs (Intel Xeon).", "Our DFT code, r²SCAN single point with density of states (6 atoms, 196 k-points, 1,568-point k-mesh for the density of states): 6 s on 4 vCPUs (AMD EPYC).", "Our DFT code, r²SCAN+SOC single point with density of states (6 atoms, 196 k-points, 1,568-point k-mesh for the density of states): 12 s on 16 vCPUs (Intel Xeon).", "Our DFT code, r²SCAN+SOC single point with band energies (6 atoms, 196 k-points, bands at 12 k-points): 7 s on 4 vCPUs (AMD EPYC).", "Together these used 13 vCPU-minutes."]}}